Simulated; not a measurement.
{"formula": "CdMn5Cl12", "space_group": "C2/m", "property": "magnetic ordering temperature, exchange couplings and magnons", "method": {"name": "r²SCAN+U+rVV10 (U = 1.7 eV on Mn) fit to collinear orders' energies, with a classical Monte Carlo", "program": "The DFT code and UppASD 6.0.2", "known_error": "On oxides and fluorides with a U it was mostly too low, and came within a quarter of the measured ordering temperature for 7 of 9 in our first test but only 1 of 11 in a second, where it gave 0.1 to 2 times the measured one, and it was far too high for a ferromagnetic iodide."}, "notes": ["These values belong to the calculated collinear order, which may well not be the real one, and another order would have others.", "The couplings are from the energies of collinear orders, with the relaxed crystal held. 25 runs were made, in cells of up to 36 atoms. The k-meshes have 12 to 24 points.", "In a ferrimagnet the Curie–Weiss temperature describes only the susceptibility far above the transition, and says little about the transition itself.", "The Curie–Weiss temperature is much rougher than an ordering temperature, and can have the wrong sign where couplings compete.", "A coupling's neighbours are the number of such pairs that an atom of its first site has, on average.", "With the same couplings, quantum spins S would have mean-field and Curie–Weiss temperatures (S + 1)/S times as large as these classical ones.", "With a U the couplings and magnons may still be too strong. Classical spins order too low, which can hide that in the temperature.", "An element's sites are numbered as they come in the structure.", "The remaining notes are on the crystal's structure and ground state.", "In our tests on five chlorides and bromides, the gap in r²SCAN with a U was up to 1.5 eV too narrow.", "r²SCAN+U+rVV10 can choose the wrong magnetic order, or give one to a crystal that really has none."], "caution": "Some of these results are doubtful; see the notes after them.", "structure": {"cell": {"a": 6.435, "b": 11.145, "c": 11.824, "beta": 79.55}, "sites": [["Cd", "2a", 0, 0, 0], ["Mn", "2d", 0, 0.5, 0.5], ["Mn", "4g", 0, 0.3334, 0], ["Mn", "4h", 0, 0.1667, 0.5], ["Cl", "4i", 0.206, 0, 0.3813], ["Cl", "4i", 0.3841, 0, 0.8781], ["Cl", "8j", 0.2063, 0.3335, 0.3814], ["Cl", "8j", 0.1311, 0.1717, 0.1219]], "relaxed_in": "r²SCAN+U+rVV10 (U = 1.7 eV on Mn)", "starting_structure": "a guess, made by putting other elements into another crystal's structure, and relaxing or resizing it with learned potentials"}, "values": {"curie_temperature_K": 9.5, "mean_field_temperature_K": 15, "curie_weiss_temperature_K": 11, "model_keeps_the_order": true, "magnon_bandwidth_meV": 2.7, "mean_spins_with_what_they_induce_μB": {"Mn1": 5.0, "Mn2": 5.0, "Mn3": 5.0}, "chief_couplings": [{"pair": "Mn1–Mn3", "distance_Å": 3.71, "neighbours": 4, "spins": "parallel", "J_meV": 0.81}, {"pair": "Mn1–Mn3", "distance_Å": 3.71, "neighbours": 2, "spins": "parallel", "J_meV": 0.31}, {"pair": "Mn2–Mn2", "distance_Å": 3.71, "neighbours": 2, "spins": "parallel", "J_meV": 1.14}, {"pair": "Mn2–Mn2", "distance_Å": 3.71, "neighbours": 1, "spins": "parallel", "J_meV": 0.88}, {"pair": "Mn2–Mn2", "distance_Å": 6.43, "neighbours": 2, "spins": "parallel", "J_meV": -0.16}, {"pair": "Mn3–Mn3", "distance_Å": 3.71, "neighbours": 2, "spins": "parallel", "J_meV": 0.8}, {"pair": "Mn3–Mn3", "distance_Å": 3.71, "neighbours": 1, "spins": "parallel", "J_meV": 0.36}, {"pair": "Mn3–Mn3", "distance_Å": 6.43, "neighbours": 2, "spins": "parallel", "J_meV": -0.16}, {"pair": "Mn1–Mn2", "distance_Å": 6.2, "neighbours": 4, "spins": "opposed", "J_meV": -0.05}, {"pair": "Mn1–Mn2", "distance_Å": 7.23, "neighbours": 4, "spins": "opposed", "J_meV": -0.05}, {"pair": "Mn2–Mn3", "distance_Å": 6.2, "neighbours": 2, "spins": "opposed", "J_meV": -0.12}, {"pair": "Mn2–Mn3", "distance_Å": 6.2, "neighbours": 2, "spins": "opposed", "J_meV": -0.06}]}, "ground_state": {"method": "r²SCAN+U+rVV10", "program": "dft", "energy_above_hull_meV_per_atom": 2, "magnetic_order": "ferrimagnetic", "kind_of_order_is_decided_in_this_method": false}, "notes_on_the_results": {"notes": ["They are fitted to E = −Σ J e·e over pairs of unit vectors, so a positive J favours parallel spins. There are 16 couplings, out to 7.2 Å, which take in those of longer bonds. Of the couplings, 4 are too small to tell from none, and taken as none. The fit has no separate term for 2 bonds within that reach, the shortest at 7.23 Å, so their couplings are either missing or taken in by others. The fit misses the energies by 0.04 meV per spin, where those energies span 3.1 meV per spin. So large a misfit could hide weak couplings that matter, so the results are rough.", "All of one atom's couplings add up to: Mn1 +4.26, Mn2 +3.39, Mn3 +3.95 meV. In such a sum each counts as positive where it favours this order. In the model, parallel spins lie 0.44 meV per spin above this order, with the structure held.", "In the model this order is stable against every small turn, so no spiral, canting or other order lies lower.", "The magnons are from linear spin-wave theory without anisotropy, and the long waves' energy doesn't go as the square of their wavevector, so no stiffness is given for them.", "The remaining notes are on the crystal's structure and ground state.", "The magnetic order is undecided, since the lowest states are too close to rank with confidence."]}, "run_times": {"this_property": ["r²SCAN+U+rVV10 single point, 25 runs (spin-polarised): from 7 s (18 atoms, 24 k-points) to 47 s (36 atoms, 12 k-points) on 16 vCPUs, summing to 8.2 min.", "UppASD, classical Heisenberg Monte Carlo temperature scan with the model's ground state and spin waves (5 spins and 32 couplings per cell, supercells of some thousands of spins): 20 s on 16 vCPUs (AMD EPYC).", "Together these used 2.3 vCPU-hours."]}}